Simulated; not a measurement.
{"formula": "BaNi(SeO3)2", "space_group": "C2/c", "property": "electric field gradients and quadrupole couplings", "method": {"name": "r²SCAN+U (U = 2.4 eV on Ni)", "program": "our DFT code", "known_error": "In our tests on 74 crystals, none a known magnet or with a U, 83 quadrupole couplings lay typically 10% from the measured ones, but small ones can be far off, and in four salts with nearly degenerate d orbitals Fe's Mössbauer splittings were mostly 1.6 to 3 times too large."}, "notes": ["The gradients are for atoms at rest. Vzz is the tensor's principal value of largest size. A coupling is the size of eQVzz/h, for the isotope's tabulated quadrupole moment Q (Stone, IAEA, INDC(NDS)-0833, 2021). A site's number counts its element's sites in the structure's order.", "The gradient at Ni is less sure than the known error says. In our repeats of gradients over 0.3 × 10²¹ V/m² that passed our other checks, our DFT code's and VASP's sizes differed by over a quarter at 17 of 48 sites of Ni and 12 of 44 of Ir, against 4% of all others.", "The gradients are those of the magnetic state, whose order, uneven filling of the orbitals or slight distortion can give a site a gradient or an asymmetry that the structure's symmetry forbids. Where it makes a site's atoms differ, the largest is given. An NQR line leaves out the hyperfine field of that order, which would split it.", "The remaining notes are on the crystal's structure and ground state.", "In our tests on oxides of divalent Mn or Ni, the gap in r²SCAN with a U was mostly too narrow, by up to 1.8 eV.", "r²SCAN+U can choose the wrong magnetic order, or give one to a crystal that really has none."], "caution": "The crystal's structure or ground state is in some doubt; see the notes after the results.", "structure": {"cell": {"a": 7.824, "b": 5.202, "c": 15.921, "beta": 97.52}, "sites": [["Ba", "4e", 0, 0.0185, 0.25], ["Ni", "4a", 0, 0, 0], ["Se", "8f", 0.1619, 0.4965, 0.4104], ["O", "8f", 0.0676, 0.209, 0.906], ["O", "8f", 0.0062, 0.2949, 0.0811], ["O", "8f", 0.189, 0.4592, 0.3084]], "relaxed_in": "r²SCAN+U (U = 2.4 eV on Ni)", "starting_structure": "a calculated one from the Open Quantum Materials Database"}, "values": {"sites": {"Ba": {"Vzz_1e21_V_per_m2": -7.38, "asymmetry": 0.02, "isotope": "137Ba", "quadrupole_coupling_size_MHz": 42.1, "highest_NQR_line_MHz": 21.0}, "Ni": {"Vzz_1e21_V_per_m2": 15.8, "asymmetry": 0.14, "isotope": "61Ni", "quadrupole_coupling_size_MHz": 61.8, "highest_NQR_line_MHz": 31.0}, "Se": {"Vzz_1e21_V_per_m2": -31.4, "asymmetry": 0.09}, "O1": {"Vzz_1e21_V_per_m2": 14.3, "asymmetry": 0.26, "Vzz_axis": "towards a neighbouring Se", "isotope": "17O", "quadrupole_coupling_size_MHz": 8.84, "highest_NQR_line_MHz": 2.62}, "O2": {"Vzz_1e21_V_per_m2": 14.3, "asymmetry": 0.28, "Vzz_axis": "towards a neighbouring Se", "isotope": "17O", "quadrupole_coupling_size_MHz": 8.83, "highest_NQR_line_MHz": 2.61}, "O3": {"Vzz_1e21_V_per_m2": 14.7, "asymmetry": 0.12, "Vzz_axis": "towards a neighbouring Se", "isotope": "17O", "quadrupole_coupling_size_MHz": 9.09, "highest_NQR_line_MHz": 2.72}}}, "ground_state": {"method": "r²SCAN+U", "program": "our DFT code", "energy_above_hull_meV_per_atom": 68, "magnetic_order": "ferromagnetic", "kind_of_order_is_decided_in_this_method": false}, "notes_on_the_results": {"notes": ["By Löwdin's projections, O1's p orbital along the axis of Vzz holds 1.41 electrons, and the two across it 1.81 each on average; O2's p orbital along the axis of Vzz holds 1.41 electrons, and the two across it 1.80 each on average; O3's p orbital along the axis of Vzz holds 1.38 electrons, and the two across it 1.78 each on average. These counts move charge from anions to cations, so they compare only between sites with like neighbours, and to about 0.03 electron. In our tests such counts followed large changes of a gradient, but not always those of about 10%.", "The remaining notes are on the crystal's structure and ground state.", "The crystal lies 68 meV per atom above another structure of this formula, one built by analogy with a form of BaCoSe₂O₆, in space group Pnma.", "The magnetic order is undecided, since the lowest states are too close to rank with confidence.", "The electrons with a U may settle in several states, and this is the lowest that a search found in this cell."]}, "run_times": {"this_property": ["Our DFT code, r²SCAN+U single point with electric field gradients (20 atoms, 128 k-points, spin-polarised): 41 s on 16 vCPUs (AMD EPYC).", "Our DFT code, r²SCAN+U single point (20 atoms, 128 k-points, spin-polarised): 55 s on 16 vCPUs (AMD EPYC).", "Together these used 26 vCPU-minutes."]}}